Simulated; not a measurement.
{"step": "Rh(CH3)Cl2* + H* → RhCl2* + CH4*", "face": "RhAl(110)", "about": "Part of a network of reactions for the thermal atomic layer deposition of RhAl on itself. The slab was cut from the crystal at rev-vdW-DF2's lattice (a = 2.990 Å), and is 6.4 Å thick, with its lowest 50% of atoms held and Al and Rh outermost. In rev-vdW-DF2 it had the lowest surface energy of 8 endings of 5 low-index faces that aren't polar, each in its smallest cell, at chemical potentials midway between those of the film's equilibria with its two neighbouring solids. In rev-vdW-DF2's tests of this slab with Cl, CO and an adatom, a finer k-mesh than the energies' moved an energy of adsorption by up to 0.04 eV (2.3%), a wider cell (where the site was the same) by 0.009 eV (0.5%), and more held layers by 0.06 eV (3.7%), where the percentages are of those energies' mean size.", "method": "Plane-wave PAW DFT in our DFT code. rev-vdW-DF2 made the structures and vibrations, from starts that learned potentials proposed, and r²SCAN+rVV10, optB88-vdW and RPBE are single points on those structures. optB88-vdW is close kin to rev-vdW-DF2, so their agreement shows little, and RPBE has no dispersion, so it binds large fragments too weakly. A star marks what is adsorbed. Each fragment is alone in its cell on a clean face, where a film that grows is crowded and rough. Energies are electronic, with no zero-point energy unless they say so. The slab is Al32Rh32, with its lowest 32 atoms held, in a cell of 1.01 nm² by 25 Å, with a dipole correction. Its k-mesh is 2×2 shifted for structures and 3×3 for energies, which are extrapolated from a Gaussian smearing of 0.2 eV. Each energy had a search for lower electronic states. rev-vdW-DF2's also tested for a magnet, and the other methods have spin only where it found one. Wavenumbers are with the slab held still, so by the reduced mass the stretch of a bond to one of its atoms is too low, by up to about half where that atom is much the lighter. Reactants and products are each at their lowest found, and apart, from runs that aren't among those timed here. Atoms count as bonded within 1.22 times the sum of their covalent radii plus 0.1 Å, and hollows of different stacking aren't told apart.", "search": "The learned potential PET-MAD began 18 scans and 40 guesses with the bonds half made, and refined the lowest, which it also tried at 24 other places. Another learned potential climbed from 32 copies of the lowest tops. DFT tried 2 of the lowest paths, and a lower one may exist. Moves between sites and conformers are taken to be faster than the step. One calculator jumped between all these structures, which is the likely cause of any warning on its trajectory's energy.", "known_errors": ["Against 15 barriers of small molecules on Ru, Rh, Ir and NiAl, derived from measurements (three are those of functionals that match molecular beams, one of them RPBE), the mean absolute error was 0.41 eV (46% of the mean size) in rev-vdW-DF2, 0.50 (55%) in r²SCAN+rVV10, 0.35 (39%) in optB88-vdW and 0.16 (18%) in RPBE. On average rev-vdW-DF2 put the 7 from the gas 0.56 eV (77%) too low, the 5 splittings on the surface 0.29 eV (31%) too low and the 3 recombinations 0.28 eV (22%) too high. In rev-vdW-DF2, 29 differences between them of over 0.2 eV (0.87 on average) were 58% off, and 86% had the right sign. So rev-vdW-DF2 missed our pass mark (0.2 eV and 25%, with differences under 50% off and 85% right in sign). RPBE met it. Trends between faces are barely tested. No measured case had a halogen, a precursor or a large ligand, or was on Mo or a silicide.", "In all 26 whole reactions that were checked against tabulated enthalpies (of metal halides, carbonyls and RuO₄), all four methods put the way from the gaseous precursor to the film too far uphill, by a mean 1.6 to 1.9 eV a molecule (47% to 57% of the mean size). Their spread doesn't show this error, and how it's shared among the steps is unknown.", "A random 162 steps were searched again on PET-MAD alone, about three times as hard and from another seed. In rev-vdW-DF2 its top was over 0.1 eV lower (about 14% of a typical barrier) in 24, and that much higher in 11. Only 10 of the lower ones were converged saddles that lead to the products, and those were at most 0.5 eV lower.", "As a test of the program alone, VASP made r²SCAN+rVV10 single points on the same structures for 1099 steps of smaller fragments without spin. Its barriers differed from our DFT code's by a mean 0.004 eV (0.6% of their mean size), and by at most 0.03."], "outcome": "The top is a saddle that was converged on DFT's forces, with a negative curvature along its mode. DFT relaxations from its two sides gave the structures before and after it. Those could stop at 0.05 eV/Å, so either may be a shelf and no true minimum.", "top_above_the_reactants_eV": {"rev-vdW-DF2": 0.73, "r²SCAN+rVV10": 0.75, "optB88-vdW": 0.73, "RPBE": 0.76, "range": "0.03 eV, 4% of their mean size (0.02 eV without RPBE)"}, "reaction_energy_eV": {"rev-vdW-DF2": -0.44, "r²SCAN+rVV10": -0.4, "optB88-vdW": -0.55, "RPBE": -0.73, "range": "0.33 eV, 62% of their mean size (0.15 eV without RPBE)", "signs": "agree"}, "rates": {"about": "By transition-state theory, at kT/h over the highest in free energy of the top and the two sides, with no tunnelling, diffusion or count of equivalent paths. Where two fragments meet, a constant is per site, and is to be multiplied by both coverages. The adsorbate's atoms vibrate harmonically on a rigid slab, with imaginary modes and those under 50 cm⁻¹ raised to that, which understates the entropy of what is loosely bound.", "°C": [200, 300, 400], "forward": {"rev-vdW-DF2_zero_point_change_to_the_top_eV": -0.02, "rev-vdW-DF2_prefactor_over_the_top_at_300_°C_per_s": "1.5e+13", "log10_rate_constant_per_s": {"rev-vdW-DF2": [5.6, 7.0, 8.0], "r²SCAN+rVV10": [5.4, 6.8, 7.8], "optB88-vdW": [5.6, 7.0, 8.0], "RPBE": [5.3, 6.7, 7.8], "range": [0.3, 0.3, 0.2], "range_without_RPBE": [0.2, 0.2, 0.2]}}, "backward": {"rev-vdW-DF2_zero_point_change_to_the_top_eV": -0.12, "rev-vdW-DF2_prefactor_over_the_top_at_300_°C_per_s": "5.7e+10", "log10_rate_constant_per_s": {"rev-vdW-DF2": [-0.4, 1.5, 2.9], "r²SCAN+rVV10": [-0.1, 1.8, 3.1], "optB88-vdW": [-1.5, 0.6, 2.1], "RPBE": [-3.8, -1.3, 0.5], "range": [3.7, 3.1, 2.6], "range_without_RPBE": [1.4, 1.2, 1.0]}}}, "in_rev-vdW-DF2": {"apart": {"Rh(CH3)Cl2*": "Rh to 2 Al and 2 Rh; Cl to 1 Rh (×2)", "H*": "H to 1 Al and 2 Rh", "RhCl2*": "Rh to 2 Al and 2 Rh; Cl to 1 Rh (×2)", "CH4*": "no bond to the slab"}, "along_the_path": {"before": {"eV_against_the_top_on_the_structures_mesh": -0.24, "parting_Rh1–C2_Å": 2.08, "forming_C2–H8_Å": 2.49, "bonded": "Rh to 2 Al and 2 Rh; Cl to 1 Al and 1 Rh (×2); H to 1 Rh"}, "top": {"eV_against_the_top_on_the_structures_mesh": 0.0, "parting_Rh1–C2_Å": 2.17, "forming_C2–H8_Å": 1.65, "bonded": "Rh to 2 Al and 2 Rh; Cl to 1 Al and 1 Rh (×2)"}, "after": {"eV_against_the_top_on_the_structures_mesh": -0.96, "parting_Rh1–C2_Å": 3.4, "forming_C2–H8_Å": 1.1, "bonded": "Rh to 2 Al and 2 Rh; Cl to 1 Al and 1 Rh (×2)"}}, "at_the_top": {"bonds_to_the_slab_Å": {"Rh1–Al(s)": [2.45, 2.52], "Rh1–Rh(s)": [2.95, 3.0], "Cl6–Rh(s)": [2.57], "Cl6–Al(s)": [2.73], "Cl7–Al(s)": [2.54], "Cl7–Rh(s)": [2.6]}, "own_bonds_Å": {"Rh1–C2": 2.17, "C2–H3": 1.1, "C2–H4": 1.1, "C2–H5": 1.1, "Rh1–Cl6": 2.44, "Rh1–Cl7": 2.47, "Rh1–H8": 1.62}, "bader_charge_e": -1.33, "bader_charges_e": {"Rh1": -0.26, "C2": -0.15, "H3": 0.03, "H4": 0.03, "H5": 0.03, "Cl6": -0.5, "Cl7": -0.55, "H8": 0.03}, "work_function_eV": {"clean": 5.05, "with_it": 4.83}, "d_band_centre_of_the_bonded_atoms_when_clean_eV": -1.61, "largest_move_of_a_slab_atom_Å": 0.14, "wavenumbers_cm-1": "844i 44 62 70 85 119 130 138 148 172 177 187 239 436 448 762 857 1163 1391 1400 1723 2934 3033 3071", "structure_Å": "Rh1 0.00 0.00 1.85; C2 0.71 -1.31 3.43; H3 0.37 -0.61 4.21; H4 0.16 -2.26 3.49; H5 1.79 -1.46 3.52; Cl6 -2.28 -0.82 2.16; Cl7 2.15 1.21 2.10; H8 0.85 -1.38 1.79; Al(s) 0.83 1.41 -0.07; Al(s) -0.83 -1.17 -0.12; Rh(s) 1.78 -1.19 -0.18; Rh(s) -1.72 1.38 -0.18; Rh(s) -3.45 -1.04 -0.12; Rh(s) 3.48 1.25 -0.14"}}, "run_times": ["a search for a fragment's poses with the learned potential PET-MAD (71 atoms): 286 s on 16 vCPUs (AMD EPYC).", "a search for a step's saddles with the learned potential PET-MAD (72 atoms): 934 s on 16 vCPUs (AMD EPYC).", "rev-vdW-DF2 search for a saddle and its ends in our DFT code, with the learned potential PET-MAD choosing the steps (72 atoms): 560 s on 16 vCPUs (AMD EPYC).", "rev-vdW-DF2 relaxation of a slab in our DFT code (64 atoms): 21 s on 16 vCPUs (AMD EPYC).", "rev-vdW-DF2 single point on a slab in our DFT code, with a search for lower electronic states, 3 runs (64 to 72 atoms): 12 to 178 s each on 16 vCPUs (AMD EPYC).", "r²SCAN+rVV10 single point on a slab in our DFT code, with a search for lower electronic states, 2 runs (64 to 72 atoms): 72 to 166 s each on 16 vCPUs (AMD EPYC, Intel Xeon).", "optB88-vdW single point on a slab in our DFT code, with a search for lower electronic states, 2 runs (64 to 72 atoms): 21 to 34 s each on 16 vCPUs (AMD EPYC).", "RPBE single point on a slab in our DFT code, with a search for lower electronic states, 2 runs (64 to 72 atoms): 18 to 20 s each on 16 vCPUs (AMD EPYC).", "searches for saddles and their ends with a learned potential, and not DFT (72 atoms): 17 s on one shared H100.", "rev-vdW-DF2 force constants of an adsorbate by finite differences in our DFT code, 2 runs (72 atoms): 453 to 457 s each on 16 vCPUs (Intel Xeon)."]}